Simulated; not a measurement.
{"formula": "CoRhTe6", "space_group": "R-3", "property": "electric field gradients and quadrupole couplings", "method": {"name": "r²SCAN", "program": "dft", "known_error": "In our tests on 74 crystals, 83 quadrupole couplings of various elements lay typically 10% from the measured ones, and within 25% four times in five, though small ones can be far off."}, "notes": ["The gradients are for atoms at rest. Vzz is the tensor's principal value of largest size. A coupling is the size of eQVzz/h, for the isotope's tabulated quadrupole moment Q (Stone, IAEA, INDC(NDS)-0833, 2021).", "Spin–orbit coupling is left out, which can move the gradients at and beside Te. In our tests it moved some heavy elements' by next to nothing, and Bi's in Bi₂Se₃ by over half."], "caution": "Some of these results are doubtful; see the notes after them.", "values": {"sites": {"Co": {"Vzz_1e21_V_per_m2": -0.82, "asymmetry": 0.0, "Vzz_axis": "along c", "isotope": "59Co", "quadrupole_coupling_size_MHz": 8.35, "highest_NQR_line_MHz": 1.79}, "Rh": {"Vzz_1e21_V_per_m2": -2.31, "asymmetry": 0.0}, "Te": {"Vzz_1e21_V_per_m2": 20.1, "asymmetry": 0.87}}}, "structure": {"cell": {"a": 6.512, "c": 15.81}, "sites": [["Co", "3a", 0, 0, 0], ["Rh", "3b", 0, 0, 0.5], ["Te", "18f", 0.0112, 0.317, 0.7495]], "relaxed_in": "r²SCAN", "starting_structure": "a calculated one from the Alexandria database"}, "ground_state": {"method": "r²SCAN", "program": "dft", "energy_above_hull_meV_per_atom": 85, "magnetic_order": "none"}, "notes_on_the_results": {"notes": ["At Co, a coarser mesh of k-points changes the gradient by 5%.", "By Löwdin's projections, Co's d orbitals hold 7.99 electrons, and dxy + dx²−y² − (dxz + dyz)/2 − dz² is −0.04, with z along the axis of Vzz. These counts move charge from anions to cations, so they compare only between sites with like neighbours, and to about 0.03 electron. A positive imbalance makes Vzz more positive, but uneven p orbitals, which aren't counted, often outweigh it.", "At Rh and Te, a coarser mesh of k-points may change the gradient by up to a quarter, or by 0.04 × 10²¹ V/m² where it is small.", "Where the asymmetry is near 1, Vzz's sign and axis say little."]}, "run_times": {"this_property": ["r²SCAN single point with electric field gradients, 2 runs (8 atoms): 17 s (10×10×10 k-mesh) and 27 s (13×13×13 k-mesh) on 16 vCPUs (AMD EPYC).", "r²SCAN single point (8 atoms, 8×8×8 k-mesh): 36 s on 4 vCPUs (AMD EPYC).", "Together these used 14 vCPU-minutes."]}}